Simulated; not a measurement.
{"step": "Mo(C6H6)(CO)3* → Mo(CO)3* + C6H6*", "covered_by": "H*, 20 in the cell, or 11.4 a nm²", "abbreviations": {"C6H6": "benzene, C6H6"}, "face": "Mo(110)", "about": "Part of a network of reactions for the thermal atomic layer deposition of Mo on itself. The slab was cut from the crystal at rev-vdW-DF2's lattice (a = 3.149 Å), and is 6.7 Å thick, with its lowest 50% of atoms held. In rev-vdW-DF2's tests of this slab with Cl, CO and an adatom, a finer k-mesh than the energies' moved an energy of adsorption by up to 0.03 eV (1.5%), a wider cell (where the site was the same) by 0.02 eV (0.8%), and more held layers by 0.02 eV (0.9%), where the percentages are of those energies' mean size. ", "method": "Plane-wave PAW DFT in our DFT code. rev-vdW-DF2 made the structures and vibrations, from starts that learned potentials proposed, and r²SCAN+rVV10, optB88-vdW and RPBE are single points on those structures. optB88-vdW is close kin to rev-vdW-DF2, so their agreement shows little. RPBE has no dispersion, so it binds large fragments too weakly, to the slab and to each other. A star marks what is adsorbed. Energies are electronic, with no zero-point energy unless they say so. PET-MAD ran with D3 dispersion. The slab is Mo100, with its lowest 50 atoms held, in a cell of 1.75 nm² by 25 Å, with a dipole correction. Its k-mesh is 2×2 shifted for structures and 3×3 for energies, which are extrapolated from a Gaussian smearing of 0.2 eV. Each energy had a search for lower electronic states. rev-vdW-DF2's also tested for a magnet, and the other methods have spin only where it found one. In a bond or a structure the slab's atoms are marked (s) and the layer's (l), and z is from the slab's highest atom under the layer alone. Atoms count as bonded within 1.22 times the sum of their covalent radii plus 0.1 Å, and hollows of different stacking aren't told apart. Wavenumbers are with the slab held still, so by the reduced mass the stretch of a bond to one of its atoms is too low, by up to about half where that atom is much the lighter. The layer is held still too, so the stretch of a heavy atom's bond to one of its light atoms can be several times too low. The layer's copies are spectators, and whatever the equation names is added to them. Every structure has that same count, which stay whole on the slab but are arranged anew, and its energy is taken against the layer alone, as its own search arranged it, which needn't be the lowest way. What is added can squeeze the spectators into the rest of a small cell, which can cost more than on a wide face at this coverage. Only a metal atom that is added, bare or in a complex, may bond to spectators, and not if one of its ligands is their like. Any other bond to one counts as another species, and so as another step. Whether such a layer would form, or last at a process's temperature, isn't tested here. Each reactant and product is at its lowest found, in a cell of its own with the whole layer. But Mo(C6H6)(CO)3* was sought by landing the free molecule, so a lower form may lie behind a barrier. A path may pass through such a form, and the values still count from the given one.", "the_layer_alone_in_rev-vdW-DF2": {"copies_by_their_bonds": {"H to 3 Mo": 20}}, "search": "The learned potential PET-MAD began 64 scans, tried tops in 64 further arrangements of the spectators, and refined the lowest. DFT tried 4 of its lowest paths, and a lower one may exist. Moves between sites, of the spectators too, are taken to be faster than the step.", "known_errors": ["Against 15 barriers of small molecules on Ru, Rh, Ir and NiAl, derived from measurements (three are those of functionals that match molecular beams, one of them RPBE), the mean absolute error was 0.41 eV (46% of the mean size) in rev-vdW-DF2, 0.50 (55%) in r²SCAN+rVV10, 0.35 (39%) in optB88-vdW and 0.16 (18%) in RPBE. On average rev-vdW-DF2 put the 7 from the gas 0.56 eV (77%) too low, the 5 splittings on the surface 0.29 eV (31%) too low and the 3 recombinations 0.28 eV (22%) too high. In rev-vdW-DF2, 29 differences between them of over 0.2 eV (0.87 on average) were 58% off, and 86% had the right sign. So rev-vdW-DF2 missed our pass mark (0.2 eV and 25%, with differences under 50% off and 85% right in sign). RPBE met it. Trends between faces are barely tested. No measured case had a halogen, a precursor or a large ligand, or was on Mo or a silicide.", "In all 26 whole reactions that were checked against tabulated enthalpies (of metal halides, carbonyls and RuO₄), all four methods put the way from the gaseous precursor to the film too far uphill, by a mean 1.6 to 1.9 eV a molecule (47% to 57% of the mean size). Their spread doesn't show this error, and how it's shared among the steps is unknown.", "That check is of clean faces. Among spectators only two values were checked, water's binding among O on Ru and CO's barrier to burning among O on Rh (with 0.44 of a layer, against the measured 0.5), and the mean absolute error was 0.18 eV (20% of the mean size) in rev-vdW-DF2, 0.33 (37%) in r²SCAN+rVV10, 0.18 (21%) in optB88-vdW and 0.27 (30%) in RPBE. These are too few for a pass.", "A lower arrangement may exist. A fragment that is no step's reactant has seldom had such a start.", "It found one for 1 of the 2 that had none.", "In 14 random cases with no spin in the narrower cells, VASP's r²SCAN+rVV10 gave the saddles' heights over their two ends within 0.008 eV of this program's on average (1.0% of their mean size), and 0.04 eV at worst."], "outcome": "On the lowest proposed path DFT couldn't converge this step's saddle, so the barrier is only an estimate, which may be too high or too low. The top is no stationary point: DFT relaxed it with its reacting coordinates held where PET-MAD's path was highest, and with springs on any other bond within the adsorbate that was about to part. Its distances from the slab were held too, as a first relaxation slid away from that point or was otherwise unsound. ", "entrance": "PET-MAD pressed the molecule through the layer onto the slab and lifted it off in several ways, and DFT relaxed only the highest point of the lowest one or two, with the height of its centre held and springs that keep its bonds from stretching far, which can raise it. A point whose layer then moved by over 0.8 Å is passed over, so the easiest way in may be lower. It lay 3.3 Å from the slab, and at -0.46 eV against the free molecule in rev-vdW-DF2. So no clear barrier over the gas was seen, but the potential may hide one further in.", "in_rev-vdW-DF2": {"apart": {"Mo(C6H6)(CO)3*": "Mo to 3 Mo; C to 3 Mo (×3); O to 2 Mo (×2); O to 1 Mo"}, "at_the_top": {"bonds_to_the_slab_Å": {"Mo1–Mo(s)": [2.73, 2.88, 2.89], "C6–Mo(s)": [2.68], "C14–Mo(s)": [2.13, 2.18, 2.22], "O15–Mo(s)": [2.11], "C16–Mo(s)": [2.21, 2.22, 2.38], "O17–Mo(s)": [2.14, 2.29], "C18–Mo(s)": [2.21, 2.22, 2.37], "O19–Mo(s)": [2.14, 2.3]}, "own_bonds_Å": {"C2–C4": 1.41, "C4–C6": 1.41, "C6–C8": 1.42, "C8–C10": 1.38, "C2–C12": 1.38, "C10–C12": 1.41, "Mo1–C14": 1.95, "C14–O15": 1.31, "Mo1–C16": 1.99, "C16–O17": 1.36, "Mo1–C18": 1.99, "C18–O19": 1.36}, "bader_charge_e": -2.78, "bader_charges_e": {"Mo1": 1.08, "C2": 0.01, "C4": -0.08, "C6": -0.09, "C8": 0.01, "C10": 0.0, "C12": 0.0, "C14": -0.21, "O15": -1.06, "C16": -0.26, "O17": -1.06, "C18": -0.26, "O19": -1.06}, "work_function_eV": {"the_layer_alone": 4.84, "with_it": 4.05}, "wavenumbers_cm-1": "36 62 86 97 118 129 135 155 175 180 198 223 240 252 316 319 350 361 371 403 406 407 410 541 595 596 602 678 694 735 823 844 917 940 973 974 999 1013 1047 1051 1054 1136 1153 1165 1193 1324 1348 1433 1449 1544 1576 3038 3045 3073 3078 3089 3099", "to_the_nearest_spectators_Å": ["H7–H(l) 2.01", "H7–H(l) 2.38", "H5–H(l) 2.39"]}}, "notes": ["The clean face's top is no saddle."], "doubts": ["Some of these results are doubtful; see the notes after them."], "notes_on_the_results": {"doubts": ["On PET-MAD 14 of 112 starts of Mo(C6H6)(CO)3* on the clean face broke up, so it may split as it lands. Its state is only the lowest that stayed whole.", "The top, with the layer, moves an atom of the slab by about 1.06 Å, so it doesn't simply lie on the face as that was cut."]}, "run_times": ["a search for a fragment's layers with the learned potential PET-MAD (142 atoms): 2,122 s on 16 vCPUs (AMD EPYC).", "anneals by molecular dynamics, and relaxations with a learned potential, and not DFT (120 atoms): 104 s on one shared H100.", "relaxations with a learned potential, and not DFT (120 atoms): 1 s on one shared H100.", "rev-vdW-DF2 relaxation of a slab in our DFT code, 5 runs (120 atoms): 72 to 218 s each on 16 vCPUs (AMD EPYC, Intel Xeon).", "rev-vdW-DF2 single point on a slab in our DFT code, with a search for lower electronic states, 4 runs (120 to 139 atoms): 46 to 983 s each on 16 vCPUs (AMD EPYC).", "a search for a fragment's poses with the learned potential PET-MAD (119 atoms): 2,247 s on 16 vCPUs (AMD EPYC).", "a search for a step's saddles with the learned potential PET-MAD, 2 runs (119 to 139 atoms): 4,158 to 7,865 s each on 16 vCPUs (AMD EPYC, Intel Xeon).", "a search for a fragment's poses among spectators with the learned potential PET-MAD (139 atoms): 1,148 s on 16 vCPUs (Intel Xeon).", "rev-vdW-DF2 search for a saddle and its ends in our DFT code, with the learned potential PET-MAD choosing the steps (139 atoms): 10,517 s on 16 vCPUs (Intel Xeon).", "r²SCAN+rVV10 single point on a slab in our DFT code, with a search for lower electronic states, 2 runs (120 to 139 atoms): 276 to 562 s each on 16 vCPUs (AMD EPYC, Intel Xeon).", "optB88-vdW single point on a slab in our DFT code, with a search for lower electronic states, 2 runs (120 to 139 atoms): 72 to 113 s each on 16 vCPUs (AMD EPYC).", "RPBE single point on a slab in our DFT code, with a search for lower electronic states, 2 runs (120 to 139 atoms): 81 to 122 s each on 16 vCPUs (AMD EPYC).", "rev-vdW-DF2 relaxation of a held top in our DFT code, with the learned potential PET-MAD choosing the steps (139 atoms): 258 s on 16 vCPUs (Intel Xeon).", "rev-vdW-DF2 force constants of an adsorbate by finite differences in our DFT code, 4 runs (139 atoms): 1,353 to 3,384 s each on 16 vCPUs (AMD EPYC, Intel Xeon)."]}